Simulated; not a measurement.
{"material": "amorphous SiO₂/largely crystalline HfO₂ with an oxide layer of Na", "family": "dipole layers between amorphous silica and largely crystalline hafnia", "design": {"dopant": "Na", "codopant": null, "share": 50}, "added_cations_1e14_per_cm2": {"Na": 7.26}, "method": "Learned potentials made this structure. NEP89 quenched the two films, and PET-MAD relaxed them, and then, with every mass set to 25 u, melted the middle of the stack at 5000 K, held it at 3200 K for 4.5 ps, cooled it to 1400 K in 9 ps and then to 100 K, and relaxed it. r²SCAN at 500 eV (PAW, Γ point, dipole correction) then relaxed it for up to 12 steps, towards 0.12 eV/Å. Atoms tagged 0 stayed where the potentials put them, and those tagged 2 moved as one body. The undoped stacks' and crystalline oxides' values were calculated beforehand in the DFT code, with the same PAW files. A threshold shift is the vacuum step of a blank, which is the same stack with a layer of HfO₂, less this stack's.", "check_against_measurements": "This method missed its check: for six elements, differences between mean shifts were 0.32 V off, where 0.25 was allowed and predicting no change gives 0.44. That supports a large change's direction, and not its size. The other quantities are unchecked. No measured shift was compared for Na.", "limits": "There is no silicon channel, gate metal or fixed charge, and the layer was put at the interface by hand. The potentials have no explicit long-range electrostatics. PET-MAD's energies favour large dipoles more than r²SCAN's do, so it probably exaggerates differences between layers. The slab's free faces can set its gap. The melt's height is fixed by an assumed volume for each oxide, which the added thickness mostly repeats.", "note": "This is one small glass. Its step scatters from glass to glass by 0.6 to 1.2 V, depending on the layer, so only the mean of many is a prediction. A state's shares are as the DFT code divides it among the atoms, and another division would give other shares.", "zero_of_the_shifts": "The blank only adds HfO₂ to HfO₂, which should shift nothing, yet its vacuum step lies 0.26 ± 0.05 V from that of the stack with no layer, for an unknown cause. So the zero of these shifts is unsure by about that much, and those from the blank were mostly more negative than the measured ones.", "threshold_shift_of_all_cells_V": {"mean": -1.595, "standard_error": 0.097, "cells": 127, "mean_from_the_stack_with_no_layer": -1.33}, "r2SCAN": {"vacuum_step_hafnia_less_silica_eV": -0.003, "slab_gap_eV": 3.819, "highest_filled_state_shares": {"O": 0.94, "Si": 0.0, "Hf": 0.05, "Na": 0.01}, "lowest_empty_state_shares": {"O": 0.63, "Si": 0.19, "Hf": 0.05, "Na": 0.13}, "threshold_shift_V": -1.699, "largest_force_left_eV_per_angstrom": 0.102, "dopants": {"Na": {"effective_coordination_number": 4.3, "oxygen_bond_angstrom": 2.382, "share_of_its_oxygens_on_Si": 0.6, "share_of_its_oxygens_on_Hf": 0.44}}, "Si_O_Si_bridges": 44, "oxygens_on_one_Si": 8, "O_O_bonds": 0}, "structure_from_the_learned_potentials": {"cell_angstrom": [10.5, 10.5, 28.0], "elements": "O O O O O Si Si Si Si O Si Si O O O O O O O O Si Si O O Si Si O O O O Si O O Si Si O O Si O O Si Si Si Si O Si O O O O O O Si Si O O O Si O O O O O Si O O O O O Si O O Hf O Hf Hf Hf Hf O O O O O O O O O O O Hf O O O O O O O O O O O O O O Hf Hf Hf O O O O O Hf Hf Hf O O O O O Hf Hf Hf Hf Hf Hf O Hf O Hf Hf O O O O O Hf Hf O O Hf O O O Na O Na O Na Na Na O O Na Na Na", "tags": "011010011110010011100101011000111100001111111011100001110000000000111001221111211121211221222121121212211212212121211212122122221122111121222112111111111111", "positions_angstrom": [[1.5, 6.109, 8.778], [9.406, 1.376, 14.167], [10.24, 8.514, 12.646], [9.453, 1.032, 5.451], [0.028, 5.889, 11.909], [4.208, 8.184, 6.456], [9.647, 2.476, 6.246], [9.93, 4.41, 11.581], [0.581, 7.447, 11.861], [3.814, 9.29, 10.786], [7.916, 5.039, 9.624], [3.072, 6.487, 8.645], [7.533, 4.379, 8.148], [9.725, 3.694, 13.028], [8.498, 3.562, 5.833], [2.8, 2.696, 7.77], [2.062, 1.457, 10.038], [0.531, 3.605, 10.689], [5.024, 7.238, 12.081], [9.347, 2.106, 7.809], [7.524, 4.675, 6.561], [0.047, 2.467, 13.775], [7.769, 8.031, 7.89], [3.071, 3.435, 11.335], [6.704, 9.218, 7.92], [0.079, 6.764, 9.073], [7.287, 6.3, 12.981], [3.265, 4.152, 5.686], [8.193, 6.123, 6.177], [9.105, 8.671, 5.65], [1.707, 2.607, 11.175], [4.51, 2.18, 13.062], [9.124, 0.456, 9.954], [5.468, 0.864, 13.042], [9.963, 10.041, 5.963], [0.976, 9.902, 5.443], [5.645, 8.907, 6.735], [2.952, 1.328, 8.635], [5.723, 0.574, 11.354], [1.067, 1.895, 12.54], [6.153, 5.989, 11.932], [3.676, 7.73, 11.312], [7.922, 1.036, 14.853], [4.106, 3.663, 12.579], [9.312, 5.859, 9.481], [2.338, 2.895, 6.214], [7.77, 10.001, 15.127], [3.647, 6.668, 10.108], [6.74, 5.907, 10.334], [3.351, 7.867, 7.81], [0.69, 3.065, 6.082], [9.98, 10.101, 7.585], [4.397, 5.188, 6.324], [4.984, 10.252, 10.143], [6.024, 9.216, 9.421], [5.377, 4.544, 12.097], [5.934, 4.643, 6.121], [2.359, 10.478, 6.058], [3.961, 5.355, 7.893], [3.424, 9.337, 5.636], [2.252, 0.192, 7.69], [2.692, 1.472, 5.464], [4.458, 0.77, 8.899], [8.807, 7.499, 6.783], [10.143, 7.243, 7.646], [4.354, 6.725, 5.709], [0.29, 7.874, 10.24], [8.48, 4.042, 10.824], [6.911, 1.494, 13.59], [9.003, 0.622, 8.366], [7.481, 0.161, 7.937], [2.228, 7.579, 12.075], [4.259, 4.906, 22.128], [5.409, 3.155, 22.553], [8.364, 8.188, 18.228], [3.129, 5.569, 15.257], [0.694, 6.666, 17.172], [0.998, 10.173, 17.227], [0.159, 3.165, 22.557], [5.104, 8.463, 17.14], [4.356, 10.259, 18.863], [1.883, 3.155, 18.864], [2.967, 3.162, 22.504], [10.144, 8.586, 17.074], [5.73, 4.906, 20.739], [10.012, 4.983, 16.809], [7.164, 4.839, 16.807], [5.729, 8.408, 20.736], [0.156, 10.164, 22.552], [5.835, 3.197, 17.187], [8.214, 10.162, 22.502], [8.256, 8.412, 20.545], [5.73, 1.409, 20.734], [2.074, 1.385, 16.903], [2.964, 10.159, 22.499], [10.046, 1.126, 17.234], [4.439, 6.525, 18.56], [3.008, 1.414, 20.544], [1.513, 6.715, 15.291], [3.007, 8.413, 20.54], [2.335, 8.685, 16.904], [5.406, 10.158, 22.549], [5.404, 6.656, 22.551], [9.64, 6.652, 18.643], [5.814, 6.612, 16.965], [1.595, 10.164, 21.026], [3.467, 1.45, 18.417], [8.258, 4.91, 20.547], [0.155, 6.661, 22.553], [7.691, 10.15, 18.609], [8.213, 6.665, 22.502], [4.554, 4.724, 16.686], [6.848, 3.158, 21.027], [8.439, 1.522, 18.343], [1.598, 3.165, 21.028], [1.704, 10.202, 18.98], [7.084, 6.627, 18.867], [8.259, 1.414, 20.546], [9.638, 3.213, 18.557], [8.216, 3.162, 22.504], [3.294, 4.864, 18.502], [4.257, 8.407, 22.125], [9.507, 8.411, 22.13], [8.54, 4.959, 18.333], [6.844, 6.658, 21.028], [9.51, 4.911, 22.131], [2.963, 6.663, 22.495], [4.262, 1.408, 22.128], [1.883, 6.621, 18.814], [0.671, 3.094, 17.152], [6.846, 10.16, 21.027], [0.479, 8.413, 20.74], [4.5, 3.234, 18.778], [7.111, 3.068, 18.799], [7.566, 1.902, 16.288], [2.043, 4.785, 16.897], [9.511, 1.414, 22.131], [3.606, 8.471, 18.464], [0.48, 1.417, 20.74], [3.008, 4.908, 20.542], [1.593, 6.662, 21.024], [4.679, 6.779, 15.19], [4.82, 1.58, 16.856], [0.479, 4.912, 20.738], [7.886, 1.819, 11.365], [4.97, 10.077, 13.762], [8.381, 5.18, 14.749], [7.599, 7.546, 16.514], [3.718, 8.909, 15.148], [9.381, 8.555, 14.762], [6.361, 8.242, 14.133], [3.26, 4.412, 13.705], [0.738, 2.982, 15.092], [6.122, 10.283, 16.756], [0.527, 10.293, 11.067], [8.433, 8.766, 10.782]]}, "structure_after_r2SCAN": {"cell_angstrom": [10.5, 10.5, 28.0], "elements": "O O O O O Si Si Si Si O Si Si O O O O O O O O Si Si O O Si Si O O O O Si O O Si Si O O Si O O Si Si Si Si O Si O O O O O O Si Si O O O Si O O O O O Si O O O O O Si O O Hf O Hf Hf Hf Hf O O O O O O O O O O O Hf O O O O O O O O O O O O O O Hf Hf Hf O O O O O Hf Hf Hf O O O O O Hf Hf Hf Hf Hf Hf O Hf O Hf Hf O O O O O Hf Hf O O Hf O O O Na O Na O Na Na Na O O Na Na Na", "tags": "011010011110010011100101011000111100001111111011100001110000000000111001221111211121211221222121121212211212212121211212122122221122111121222112111111111111", "positions_angstrom": [[1.5, 6.109, 8.778], [9.48, 1.292, 13.85], [10.318, 8.558, 12.61], [9.453, 1.032, 5.451], [0.075, 5.926, 11.885], [4.208, 8.184, 6.456], [9.647, 2.476, 6.246], [10.001, 4.451, 11.498], [0.653, 7.471, 11.846], [3.811, 9.301, 10.748], [7.944, 5.06, 9.6], [3.072, 6.487, 8.645], [7.533, 4.379, 8.148], [9.814, 3.687, 12.917], [8.498, 3.562, 5.833], [2.8, 2.696, 7.77], [1.986, 1.409, 9.949], [0.64, 3.712, 10.592], [5.093, 7.272, 12.003], [9.347, 2.106, 7.809], [7.524, 4.675, 6.561], [0.122, 2.405, 13.569], [7.769, 8.031, 7.89], [3.233, 3.3, 11.032], [6.704, 9.218, 7.92], [0.098, 6.799, 9.077], [7.388, 6.331, 12.828], [3.265, 4.152, 5.686], [8.193, 6.123, 6.177], [9.105, 8.671, 5.65], [1.765, 2.63, 11.02], [4.575, 2.203, 12.955], [9.132, 0.46, 9.95], [5.505, 0.866, 12.922], [9.963, 10.041, 5.963], [0.976, 9.902, 5.443], [5.645, 8.907, 6.735], [2.952, 1.328, 8.635], [5.759, 0.593, 11.249], [1.14, 1.885, 12.346], [6.197, 6.011, 11.846], [3.718, 7.745, 11.282], [8.031, 0.924, 14.584], [4.151, 3.633, 12.35], [9.329, 5.901, 9.49], [2.338, 2.895, 6.214], [7.871, 9.88, 14.78], [3.654, 6.662, 10.101], [6.745, 5.923, 10.249], [3.351, 7.867, 7.81], [0.69, 3.065, 6.082], [9.98, 10.101, 7.585], [4.397, 5.188, 6.324], [4.989, 10.241, 10.104], [5.998, 9.181, 9.39], [5.425, 4.564, 11.999], [5.934, 4.643, 6.121], [2.359, 10.478, 6.058], [3.961, 5.355, 7.893], [3.424, 9.337, 5.636], [2.252, 0.192, 7.69], [2.692, 1.472, 5.464], [4.458, 0.77, 8.899], [8.807, 7.499, 6.783], [10.143, 7.243, 7.646], [4.354, 6.725, 5.709], [0.357, 7.906, 10.228], [8.54, 4.054, 10.767], [6.972, 1.465, 13.413], [9.003, 0.622, 8.366], [7.481, 0.161, 7.937], [2.294, 7.598, 12.078], [4.475, 4.697, 21.771], [5.625, 2.946, 22.196], [8.511, 7.992, 17.889], [3.186, 5.415, 14.949], [0.83, 6.466, 16.891], [1.187, 9.968, 16.882], [0.375, 2.956, 22.2], [5.284, 8.258, 16.748], [4.568, 10.068, 18.456], [2.094, 2.944, 18.52], [3.183, 2.954, 22.147], [10.292, 8.413, 16.796], [5.945, 4.697, 20.382], [10.144, 4.782, 16.498], [7.308, 4.646, 16.46], [5.944, 8.199, 20.38], [0.371, 9.955, 22.195], [5.992, 3.022, 16.848], [8.429, 9.953, 22.146], [8.471, 8.203, 20.188], [5.946, 1.2, 20.377], [2.238, 1.182, 16.562], [3.18, 9.95, 22.143], [10.216, 0.912, 16.934], [4.62, 6.325, 18.184], [3.224, 1.206, 20.188], [1.572, 6.547, 14.974], [3.222, 8.204, 20.183], [2.502, 8.468, 16.565], [5.622, 9.949, 22.193], [5.62, 6.447, 22.195], [9.793, 6.454, 18.318], [5.956, 6.398, 16.587], [1.81, 9.955, 20.67], [3.655, 1.254, 18.051], [8.473, 4.701, 20.19], [0.371, 6.452, 22.196], [7.843, 9.947, 18.282], [8.428, 6.456, 22.146], [4.681, 4.515, 16.31], [7.063, 2.95, 20.67], [8.609, 1.323, 18.028], [1.813, 2.956, 20.672], [1.921, 9.99, 18.62], [7.253, 6.425, 18.502], [8.475, 1.205, 20.189], [9.81, 3.013, 18.256], [8.432, 2.953, 22.147], [3.479, 4.667, 18.156], [4.472, 8.198, 21.768], [9.723, 8.202, 21.774], [8.689, 4.754, 18.0], [7.059, 6.449, 20.671], [9.726, 4.702, 21.774], [3.178, 6.454, 22.139], [4.478, 1.199, 21.771], [2.074, 6.426, 18.483], [0.828, 2.885, 16.886], [7.061, 9.951, 20.67], [0.694, 8.204, 20.384], [4.694, 3.039, 18.437], [7.293, 2.883, 18.459], [7.738, 1.74, 16.022], [2.166, 4.625, 16.599], [9.726, 1.204, 21.775], [3.798, 8.282, 18.103], [0.696, 1.208, 20.384], [3.224, 4.699, 20.186], [1.808, 6.453, 20.667], [4.76, 6.58, 14.84], [4.97, 1.427, 16.467], [0.694, 4.703, 20.382], [7.935, 1.856, 11.297], [5.012, 10.055, 13.601], [8.552, 5.184, 14.562], [7.776, 7.337, 16.138], [3.77, 8.695, 14.774], [9.39, 8.333, 14.628], [6.439, 8.219, 14.02], [3.122, 4.375, 13.317], [0.888, 2.82, 14.862], [6.231, 10.129, 16.493], [0.558, 10.327, 11.057], [8.477, 8.852, 11.048]]}, "run_times": ["melt and quench of 2 cells with the learned potential PET-MAD, 64 runs (156 atoms): 2,113 to 5,849 s each on 4 vCPUs (AMD EPYC, Intel Xeon).", "r²SCAN relaxation, 127 runs (156 atoms): 108 to 734 s each on 16 vCPUs (AMD EPYC, Intel Xeon).", "HSE06 single point, 4 runs (156 atoms): 373 to 751 s each on 16 vCPUs (AMD EPYC, Intel Xeon)."]}